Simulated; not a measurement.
{"material": "amorphous B₂O₃ on GaN", "family": "amorphous insulators on GaN and silicon carbide", "design": {"channel": "GaN", "host": "B", "guest": null, "share": 0.2, "nitrogen": 0}, "what": "one cell of amorphous B₂O₃", "formula": "B52O78", "method": "Quenched from the melt with the learned potential PET-MAD, which also gave the vibrations, and relaxed with its cell in r²SCAN (our DFT code). The gap with vibrations is from one snapshot, so its difference from the gap at rest is noisy. A gap is at Γ. It passes over one filled level for every 20 anions, and up to as many empty ones that are spread over fewer than ten atoms. The optical permittivity is from r²SCAN in VASP.", "check_against_measurements": {"summary": "Barriers for holes were compared with 18 photoemission values from three groups, mostly of simple oxides on GaN. A change of insulator within one group's values was 0.63 eV off, against 1.03 eV for predicting no change, but among the metal oxides alone it was hardly better than predicting no change. Barriers for electrons failed the same check (1.6 eV off, no better than no change), and oxynitrides, the interface's own dipole and the other properties are unchecked.", "properties": {"barrier for holes": {"bar": "missed, with an error in a change of 0.63 eV, where 0.5 was allowed and predicting no change gives 1.03", "least_change_taken_as_resolved": "0.65 eV"}}, "failed": {"barrier for electrons": "an error in a change of 1.63 eV, against a bar of 0.50 and 1.60 for predicting no change"}}, "known_limit": "Against 12 measured cases on GaN and SiC, ten of this method's conduction edges were within about 0.8 eV, as often high as low. MgO's was about 3 eV too low, and that of an oxide of Al and Ti 1.5 eV too high. So a change in the barrier for electrons between insulators was no better than predicting none.", "caveats": ["By our own rule, a cell is partly crystallised if its cations' strongest Bragg peak is over half a perfect crystal's. Glassy ones have 0.15 to 0.4 of it, and some lie between.", "The hybrid's gaps of these glasses can miss those of real films by about 2 eV either way. Silica's is 9.9 eV against a measured 8.9 (Afanas'ev and Stesmans, 2000), and MgO's barriers on GaN are 2.3 eV for holes and 0.1 for electrons, against a measured 1.2 and 2.8 (Supardan and colleagues, 2019)."], "quench_ps": 13.8, "partly_crystallised": false, "density_g_cm3": 1.664, "optical_permittivity_zz": 2.069, "gap_ev": {"r2scan": 6.51, "hse06": 7.579, "dielectric_dependent_pbe0": 10.674, "dielectric_dependent_pbe0_with_vibrations": 10.037}, "cations": {"B": {"anions_around": 2.962, "median_bond_angstrom": 1.365}}, "largest_force_left_ev_angstrom": 0.242, "structure_from_learned_potential": {"lattice_angstrom": [[12.516, 0.0, 0.0], [0.0, 12.516, 0.0], [0.0, 0.0, 12.516]], "sites_fractional": [["O", 0.7813, 0.8195, 0.2246], ["O", 0.0637, 0.2217, 0.1516], ["B", 0.378, 0.8076, 0.8333], ["O", 0.6882, 0.2067, 0.9192], ["O", 0.163, 0.7037, 0.9065], ["B", 0.6785, 0.8444, 0.1978], ["O", 0.7724, 0.8492, 0.5586], ["O", 0.8731, 0.2151, 0.871], ["O", 0.7753, 0.0403, 0.5429], ["B", 0.0508, 0.8283, 0.4742], ["O", 0.6457, 0.601, 0.1625], ["B", 0.8748, 0.814, 0.5673], ["O", 0.0639, 0.2206, 0.3395], ["B", 0.1146, 0.424, 0.2218], ["O", 0.1664, 0.9493, 0.8695], ["B", 0.5802, 0.7241, 0.5348], ["O", 0.8981, 0.897, 0.0942], ["B", 0.9701, 0.0126, 0.7336], ["B", 0.1921, 0.9961, 0.2188], ["O", 0.5724, 0.0656, 0.9704], ["B", 0.6587, 0.1018, 0.9122], ["B", 0.4591, 0.4865, 0.0682], ["B", 0.6874, 0.6014, 0.0612], ["B", 0.8166, 0.1006, 0.3065], ["O", 0.2928, 0.9649, 0.1943], ["O", 0.0198, 0.797, 0.9895], ["B", 0.5825, 0.5299, 0.216], ["O", 0.9063, 0.7561, 0.6545], ["O", 0.2837, 0.6095, 0.02], ["B", 0.625, 0.4323, 0.3886], ["B", 0.2466, 0.9946, 0.5894], ["O", 0.9745, 0.3402, 0.4583], ["O", 0.9642, 0.8116, 0.2526], ["O", 0.0395, 0.4491, 0.6583], ["O", 0.735, 0.5096, 0.022], ["O", 0.4794, 0.79, 0.7992], ["O", 0.5413, 0.7768, 0.6213], ["O", 0.7056, 0.0299, 0.8457], ["B", 0.2686, 0.6225, 0.6217], ["B", 0.2821, 0.5019, 0.9976], ["B", 0.0324, 0.32, 0.3699], ["B", 0.2613, 0.691, 0.9511], ["O", 0.7817, 0.3717, 0.9064], ["B", 0.8684, 0.0903, 0.5656], ["O", 0.0243, 0.2574, 0.9737], ["B", 0.387, 0.0185, 0.1836], ["B", 0.4392, 0.5405, 0.713], ["O", 0.2067, 0.0034, 0.6909], ["O", 0.9428, 0.8361, 0.4849], ["O", 0.4954, 0.4798, 0.171], ["O", 0.6451, 0.8542, 0.0938], ["O", 0.457, 0.5297, 0.8203], ["O", 0.6052, 0.8641, 0.276], ["O", 0.2099, 0.4249, 0.7375], ["B", 0.5406, 0.516, 0.887], ["B", 0.9694, 0.2678, 0.8806], ["O", 0.8737, 0.0212, 0.3034], ["O", 0.1652, 0.4431, 0.1407], ["O", 0.5998, 0.5141, 0.3225], ["O", 0.7016, 0.6934, 0.0042], ["O", 0.345, 0.7545, 0.9218], ["O", 0.2474, 0.2874, 0.8563], ["B", 0.6161, 0.857, 0.3851], ["O", 0.5814, 0.7677, 0.4346], ["B", 0.5329, 0.0642, 0.0705], ["B", 0.0999, 0.1783, 0.245], ["B", 0.6669, 0.9273, 0.8342], ["O", 0.5703, 0.1896, 0.3281], ["B", 0.5469, 0.823, 0.7191], ["B", 0.2583, 0.2113, 0.9312], ["O", 0.9504, 0.9078, 0.7605], ["B", 0.992, 0.3612, 0.7009], ["O", 0.6123, 0.6199, 0.54], ["O", 0.6784, 0.3445, 0.3496], ["O", 0.6586, 0.9427, 0.4385], ["O", 0.3485, 0.5928, 0.6883], ["O", 0.7602, 0.1871, 0.3011], ["O", 0.3401, 0.1371, 0.9147], ["O", 0.2847, 0.7166, 0.5676], ["O", 0.439, 0.0105, 0.088], ["B", 0.7182, 0.4565, 0.9291], ["O", 0.1865, 0.2757, 0.5434], ["B", 0.0958, 0.2256, 0.0469], ["B", 0.0552, 0.864, 0.2789], ["B", 0.2251, 0.8053, 0.5554], ["B", 0.8814, 0.8455, 0.1897], ["O", 0.9406, 0.0592, 0.6409], ["O", 0.3647, 0.4409, 0.038], ["O", 0.9274, 0.2985, 0.6396], ["O", 0.0991, 0.8507, 0.379], ["O", 0.1725, 0.0983, 0.2504], ["B", 0.2296, 0.9428, 0.7799], ["B", 0.7792, 0.2631, 0.897], ["O", 0.2761, 0.9017, 0.5434], ["B", 0.2182, 0.1836, 0.5383], ["O", 0.214, 0.4648, 0.9208], ["O", 0.1096, 0.9247, 0.2066], ["B", 0.7361, 0.9431, 0.5146], ["O", 0.6398, 0.4843, 0.856], ["O", 0.3161, 0.878, 0.7755], ["O", 0.8913, 0.1772, 0.5032], ["B", 0.5728, 0.5205, 0.5578], ["B", 0.5278, 0.127, 0.25], ["O", 0.5249, 0.5339, 0.9945], ["B", 0.0705, 0.0012, 0.8849], ["O", 0.1759, 0.5674, 0.6141], ["O", 0.5047, 0.4964, 0.6389], ["B", 0.2197, 0.3925, 0.8403], ["O", 0.0099, 0.7351, 0.8088], ["O", 0.621, 0.9004, 0.7388], ["B", 0.9556, 0.7994, 0.7408], ["O", 0.0303, 0.0682, 0.8064], ["B", 0.6762, 0.7998, 0.0043], ["O", 0.252, 0.0856, 0.527], ["B", 0.0655, 0.7491, 0.9026], ["O", 0.581, 0.1179, 0.1538], ["B", 0.98, 0.8933, 0.0222], ["O", 0.6825, 0.8498, 0.9085], ["O", 0.0611, 0.4096, 0.3099], ["B", 0.4015, 0.1287, 0.8298], ["B", 0.9337, 0.2727, 0.5337], ["O", 0.4569, 0.1146, 0.7509], ["O", 0.0099, 0.3363, 0.806], ["O", 0.1975, 0.1932, 0.0195], ["B", 0.6667, 0.2404, 0.3281], ["O", 0.6053, 0.4367, 0.4952], ["O", 0.4308, 0.0783, 0.2652], ["O", 0.1147, 0.8032, 0.5594], ["O", 0.0143, 0.9875, 0.9769], ["B", 0.1426, 0.4804, 0.6724]]}, "structure_after_r2scan": {"lattice_angstrom": [[12.207, -0.029, -0.066], [-0.029, 12.018, 0.311], [-0.066, 0.311, 12.323]], "sites_fractional": [["O", 0.7615, 0.816, 0.2299], ["O", 0.1407, 0.3038, 0.1563], ["B", 0.3801, 0.8135, 0.8408], ["O", 0.6999, 0.1882, 0.9205], ["O", 0.1479, 0.7294, 0.8613], ["B", 0.6594, 0.8237, 0.1834], ["O", 0.7485, 0.8399, 0.5196], ["O", 0.8922, 0.2039, 0.8948], ["O", 0.7594, 0.0394, 0.4859], ["B", 0.0451, 0.8446, 0.4715], ["O", 0.6567, 0.6004, 0.1851], ["B", 0.8537, 0.8092, 0.5437], ["O", 0.0926, 0.2074, 0.3253], ["B", 0.125, 0.4084, 0.2067], ["O", 0.1707, 0.976, 0.8828], ["B", 0.5499, 0.7265, 0.5322], ["O", 0.8787, 0.8562, 0.0804], ["B", 0.9437, 0.9769, 0.7215], ["B", 0.1774, 0.9958, 0.1846], ["O", 0.5804, 0.0355, 0.9502], ["B", 0.6755, 0.0798, 0.9059], ["B", 0.4377, 0.5222, 0.1066], ["B", 0.6969, 0.5788, 0.0856], ["B", 0.8131, 0.1098, 0.2674], ["O", 0.2795, 0.9554, 0.1727], ["O", 0.9849, 0.7546, 0.9631], ["B", 0.5806, 0.5435, 0.2478], ["O", 0.8742, 0.7339, 0.6286], ["O", 0.2028, 0.6393, 0.0253], ["B", 0.6274, 0.4221, 0.4204], ["B", 0.2673, 0.0423, 0.6099], ["O", 0.0245, 0.3124, 0.4692], ["O", 0.95, 0.805, 0.2581], ["O", 0.0656, 0.4307, 0.6586], ["O", 0.7207, 0.4719, 0.0601], ["O", 0.4784, 0.7851, 0.7997], ["O", 0.5271, 0.795, 0.6126], ["O", 0.7344, 0.0106, 0.8457], ["B", 0.2715, 0.6446, 0.6425], ["B", 0.2289, 0.5464, 0.0865], ["B", 0.0639, 0.3068, 0.3683], ["B", 0.2297, 0.7041, 0.9354], ["O", 0.7882, 0.3618, 0.9262], ["B", 0.8487, 0.0718, 0.5447], ["O", 0.0545, 0.2337, 0.9937], ["B", 0.3776, 0.0083, 0.1583], ["B", 0.4409, 0.5322, 0.7343], ["O", 0.2363, 0.0558, 0.7149], ["O", 0.934, 0.852, 0.478], ["O", 0.4757, 0.525, 0.2113], ["O", 0.6417, 0.8267, 0.0734], ["O", 0.4399, 0.525, 0.8463], ["O", 0.5705, 0.8343, 0.2487], ["O", 0.1784, 0.4974, 0.8024], ["B", 0.5227, 0.5034, 0.9186], ["B", 0.9941, 0.2511, 0.9015], ["O", 0.8735, 0.0316, 0.2515], ["O", 0.1508, 0.5061, 0.159], ["O", 0.6065, 0.5106, 0.3511], ["O", 0.726, 0.6616, 0.0115], ["O", 0.3333, 0.7424, 0.9175], ["O", 0.2733, 0.3285, 0.8388], ["B", 0.5779, 0.8428, 0.3597], ["O", 0.5337, 0.7612, 0.4248], ["B", 0.5323, 0.0446, 0.0476], ["B", 0.1301, 0.2015, 0.2223], ["B", 0.6891, 0.907, 0.8285], ["O", 0.5602, 0.1925, 0.2969], ["B", 0.5444, 0.824, 0.7161], ["B", 0.3038, 0.2472, 0.9142], ["O", 0.9461, 0.8654, 0.7513], ["B", 0.0223, 0.3365, 0.7071], ["O", 0.5864, 0.6205, 0.5497], ["O", 0.669, 0.326, 0.3825], ["O", 0.628, 0.9363, 0.3976], ["O", 0.3622, 0.591, 0.6799], ["O", 0.756, 0.1987, 0.279], ["O", 0.3933, 0.181, 0.8912], ["O", 0.2851, 0.7555, 0.6119], ["O", 0.433, 0.9936, 0.0644], ["B", 0.7079, 0.4301, 0.9597], ["O", 0.3142, 0.3408, 0.576], ["B", 0.1529, 0.2906, 0.0205], ["B", 0.0427, 0.8648, 0.273], ["B", 0.2186, 0.8402, 0.5783], ["B", 0.8647, 0.8292, 0.1878], ["O", 0.8793, 0.0144, 0.6376], ["O", 0.3305, 0.499, 0.0895], ["O", 0.9658, 0.2614, 0.648], ["O", 0.0945, 0.8614, 0.3733], ["O", 0.1625, 0.109, 0.1798], ["B", 0.2459, 0.9791, 0.8014], ["B", 0.7937, 0.2507, 0.9114], ["O", 0.264, 0.9443, 0.562], ["B", 0.3093, 0.2405, 0.5666], ["O", 0.1598, 0.4014, 0.974], ["O", 0.0903, 0.9252, 0.19], ["B", 0.7128, 0.938, 0.4697], ["O", 0.6192, 0.4539, 0.8927], ["O", 0.3349, 0.9121, 0.8022], ["O", 0.9039, 0.1614, 0.4996], ["B", 0.5725, 0.5129, 0.5853], ["B", 0.5223, 0.122, 0.2217], ["O", 0.5115, 0.532, 0.0245], ["B", 0.0592, 0.9896, 0.8741], ["O", 0.1731, 0.5924, 0.6316], ["O", 0.5227, 0.4836, 0.6807], ["B", 0.1989, 0.4077, 0.8705], ["O", 0.9767, 0.6786, 0.788], ["O", 0.6294, 0.8944, 0.7361], ["B", 0.9307, 0.758, 0.7196], ["O", 0.0121, 0.0403, 0.7813], ["B", 0.6952, 0.7706, 0.9962], ["O", 0.2959, 0.1354, 0.5459], ["B", 0.0367, 0.7205, 0.8732], ["O", 0.5803, 0.1044, 0.1289], ["B", 0.9568, 0.8548, 0.0017], ["O", 0.7118, 0.8164, 0.8947], ["O", 0.0808, 0.4037, 0.3074], ["B", 0.4411, 0.1681, 0.798], ["B", 0.9657, 0.2448, 0.5395], ["O", 0.4847, 0.1496, 0.7126], ["O", 0.0379, 0.3144, 0.8161], ["O", 0.2514, 0.2275, 0.0085], ["B", 0.6589, 0.2388, 0.3204], ["O", 0.6142, 0.4274, 0.529], ["O", 0.4211, 0.0738, 0.2368], ["O", 0.1078, 0.8269, 0.5629], ["O", 0.9949, 0.9536, 0.9579], ["B", 0.1396, 0.5047, 0.6981]]}, "run_times": ["r²SCAN and HSE06 on the channel's crystal in our DFT code (4 atoms): 11 s on 16 vCPUs (Intel Xeon).", "melt, quench and vibrations of the glass with PET-MAD, 6 runs (130 atoms): 1,594 to 1,760 s each on 4 vCPUs (Intel Xeon).", "r²SCAN relaxation of the glass in our DFT code, 6 runs (130 atoms): 505 to 1,236 s each on 16 vCPUs (AMD EPYC, Intel Xeon).", "levels of the glass in our DFT code, once with HSE06 and twice with dielectric-dependent PBE0, 6 runs (130 atoms): 222 to 370 s each on 16 vCPUs (AMD EPYC, Intel Xeon).", "melt and quench of the insulator on the channel with PET-MAD, 10 runs (317 atoms): 855 to 2,147 s each on 16 vCPUs (AMD EPYC, Intel Xeon).", "r²SCAN relaxation of the stack in our DFT code, 10 runs (407 atoms): 371 to 999 s each on 16 vCPUs (AMD EPYC, Intel Xeon)."]}